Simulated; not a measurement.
{"formula": "CaMg2PtAl3Ge2", "space_group": "Amm2", "property": "optical response and colour of a metal", "method": {"name": "r²SCAN", "program": "dft", "known_error": "In our tests on 21 metals, its reflectance near 633 nm missed the measured one by 4 percentage points in the median, but by 19 to 28 in copper, TiN and AuAl₂, and in an earlier test by 38 in VN."}, "notes": ["The spectrum is that of independent particles, without local fields or spin–orbit coupling. The free electrons' damping isn't calculated, but taken as 0.1 eV. The transitions between bands are smeared by 0.1 eV, and their lifetimes, which would smooth peaks and dips, are left out.", "A reflectance is a flat surface's at normal incidence, and the colour is that of its mirror reflection in daylight. They and ε are means over polarisations. The film is free-standing and has that mean ε, and the sunlight is AM1.5G. The sphere is far smaller than the wavelength, and a value for a range is a mean over photon energy.", "The lowest plasmon is taken as the first energy at which ε₁ rises through zero with an ε₂ under 2, or under 5 if that zero is sharp. The strongest peak of energy loss can lie far higher. Over 8 eV ε₁ often grazes zero, so the plasmon can be many eV wide, and another zero could have counted. Its energy hasn't been tested against measurement."], "values": {"unscreened_plasma_energy_of_free_electrons_eV": 3.83, "least_unscreened_plasma_energy_over_polarisations_eV": 3.28, "polarisation_of_plasmon_and_onset": "along a", "lowest_plasmon_eV": 15.65, "interband_onset_eV": null, "reflectance_percent": {"450 nm": 54, "550 nm": 56, "633 nm": 54, "650 nm": 53}, "permittivity_at_633_nm": {"ε1": 13, "ε2": 26}, "interband_ε2": {"0.5 eV": 15, "0.75 eV": 15, "1 eV": 12, "1.25 eV": 15, "1.5 eV": 19, "2 eV": 26, "3 eV": 21, "5 eV": 8.0}, "colour_CIELAB": {"L*": 79, "a*": -2, "b*": 1, "C*": 2}, "sunlight_absorbed_by_an_opaque_piece_percent": 47, "daylight_through_a_10_nm_film_percent": 16, "width_of_hyperbolic_range_eV": 0.0, "absorption_of_a_small_sphere_in_water_um2_per_um3": {"400 to 700 nm": 10, "700 to 1350 nm": 4.3}, "mean_interband_ε2_from_800_to_2500_nm": 15}, "structure": {"cell": {"a": 4.125, "b": 11.869, "c": 6.744}, "sites": [["Ca", "2a", 0, 0, 0], ["Mg", "4d", 0, 0.2036, 0.3747], ["Pt", "2a", 0, 0, 0.5581], ["Al", "2b", 0.5, 0, 0.335], ["Al", "4e", 0.5, 0.1194, 0.6892], ["Ge", "4e", 0.5, 0.1733, 0.0705]], "relaxed_in": "r²SCAN", "starting_structure": "a calculated one from the Open Quantum Materials Database"}, "ground_state": {"method": "r²SCAN", "program": "dft", "energy_above_hull_meV_per_atom": 39, "magnetic_order": "none"}, "notes_on_the_results": {"notes": ["The free electrons' plasma energy is 3.83 eV (4.4 along a, 3.3 along b and 3.7 along c). The plasmon is given for light polarised along a, where the crystal conducts best. That polarisation's ε₁ first rises through zero at 1.00 eV, but with an ε₂ of 12 that is too damped to count as a plasmon. The lowest zero that is sharp, or has little loss, is the plasmon at 15.65 eV.", "Up to 8 eV, the mean ε₂ of the transitions between bands has a local peak of 28 at 2.2 eV. For light polarised along a, the ε₂ of the transitions between bands is already over 1 at 0.3 eV, the lowest energy that is looked at, so no onset is given. A clear window, in which it stays under 1 just above the plasmon, is looked for only where the plasmon lies under 5 eV.", "At 633 nm, depending on the polarisation, it reflects 51% along a, 54% along b and 56% along c, a contrast of 4 points by the unrounded values.", "The absorption of a small sphere of it in water has no strong, clear peak between 0.5 and 5 eV, but rises to 64 μm² per μm³ by 5 eV. The sphere's plasmon needs ε₁ near −3.5 and a small ε₂.", "From 2.52 eV to 3.02 eV, ε₁ is negative for one polarisation and positive for another, and that is the widest of several such stretches. But to count as hyperbolic it has to be larger in size than ε₂ in both, and no such range is 0.05 eV wide. Within that stretch it comes nearest at 2.92 eV, where ε is 3.1 + 18i along a, −3.5 + 22i along b and −3.3 + 25i along c."]}, "run_times": {"this_property": ["r²SCAN single point with independent-particle optics (9 atoms, 420 k-points, 210-point k-mesh for the optics, 102 bands, k·p interpolation between the k-points): 81 s on 4 vCPUs (AMD EPYC)."]}}